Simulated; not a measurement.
{"formula": "CuNiSeS", "space_group": "R3m", "property": "band gap", "method": {"name": "HSE06, without phonons or spin–orbit coupling", "program": "dft", "known_error": "In our tests HSE06 left no gap in two magnets that are measured to have one of about 1 eV or more."}, "notes": ["The calculation keeps the crystal's symmetry, so it could miss a gap that needs orbitals or charges to order, or atoms to pair.", "The remaining notes are on the crystal's structure and ground state.", "Without a U, r²SCAN can turn an insulating sulfide or selenide with moments into a metal, as r²SCAN did GaV₄S₈ in our tests, though most such metals had no gap in HSE06 either.", "r²SCAN can give a metal moments that are too large, or that the real one lacks, and can choose the wrong order."], "caution": "The crystal's structure or ground state is in some doubt; see the notes after the results.", "structure": {"cell": {"a": 3.722, "c": 18.178}, "sites": [["Cu", "3a", 0, 0, 0], ["Ni", "3a", 0, 0, 0.4863], ["Se", "3a", 0, 0, 0.8674], ["S", "3a", 0, 0, 0.3672]], "relaxed_in": "r²SCAN", "starting_structure": "a calculated one from the Alexandria database"}, "values": {"band_gap_eV": 0.0}, "ground_state": {"method": "r²SCAN", "program": "dft", "energy_above_hull_meV_per_atom": 65, "band_gap_eV": 0.0, "magnetic_order": "antiferromagnetic"}, "notes_on_the_results": {"notes": ["The remaining notes are on the crystal's structure and ground state.", "In its magnetic order, a distortion strains the crystal by up to 0.4% and shifts atoms by up to 0.02 Å, which is averaged out in the structure that is given."]}, "run_times": {"this_property": ["HSE06 single point with band energies (8 atoms, 135 k-points, bands at 12 k-points, spin-polarised): 2.0 min on 16 vCPUs (Intel Xeon).", "PBEsol+U single point, 4 runs (8 atoms, 16 k-points, spin-polarised): 4 to 7 s each on 4 vCPUs (Intel Xeon), summing to 24 s.", "PBEsol+U search for the lowest filling of the orbitals (8 atoms, 16 k-points, spin-polarised, light settings): 51 s on 4 vCPUs (Intel Xeon).", "PBEsol+U single point, 2 runs (8 atoms, 16 k-points, spin-polarised): 9 to 27 s each on 4 vCPUs (Intel Xeon).", "HSE06 single point with band energies (8 atoms, 135 k-points, bands at 12 k-points, spin-polarised): 14 min on 16 vCPUs (Intel Xeon).", "Together these used 4.3 vCPU-hours."]}}